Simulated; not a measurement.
{"formula": "Ti2WRu", "space_group": "P4/mmm", "property": "plasma frequency and Fermi velocity", "method": {"name": "r²SCAN", "program": "The DFT code and BoltzTraP2 26.3.1", "known_error": "In our tests on 28 metals, its plasma frequencies missed the measured ones by 13% in the median and were mostly too high, most of all in the magnets Fe and FeSn, at 1.7 and 2.6 times the measured."}, "notes": ["BoltzTraP2 interpolated the bands from 288 irreducible k-points. The sums over the Fermi surface are at 300 K, without spin–orbit coupling. The plasma frequency is Drude's, unscreened. All electrons are taken to have one mean free path λ, which isn't calculated. Correlations that make electrons heavier are left out."], "values": {"plasma_frequency_eV": 6.59, "rms_fermi_velocity_1e5_m_per_s": 5.94, "resistivity_times_mean_free_path_1e-16_ohm_m2": 7.05, "lowest_plasma_frequency_eV": 5.97, "highest_plasma_frequency_eV": 6.87, "resistivity_times_mean_free_path_along_best_axis_1e-16_ohm_m2": 6.4, "resistivity_times_mean_free_path_along_worst_axis_1e-16_ohm_m2": 8.85}, "structure": {"cell": {"a": 3.088, "c": 6.343}, "sites": [["Ti", "2g", 0, 0, 0.2589], ["W", "1c", 0.5, 0.5, 0], ["Ru", "1d", 0.5, 0.5, 0.5]], "relaxed_in": "r²SCAN", "starting_structure": "a calculated one from the Alexandria database"}, "ground_state": {"method": "r²SCAN", "program": "dft", "energy_above_hull_meV_per_atom": 81, "magnetic_order": "none"}, "notes_on_the_results": {"notes": ["The plasma frequency is 6.87 eV in the ab plane and 5.97 along c, with a root mean square of 6.59. On their own k-mesh, these sums have 0.71 states per eV and atom at the Fermi level.", "The resistivity times λ is 6.40 × 10⁻¹⁶ Ω m² in the ab plane and 8.85 along c, with a harmonic mean of 7.05."]}, "run_times": {"this_property": ["r²SCAN single point with band energies, 3 runs (4 atoms, 726 k-points): from 6 s (bands at 126 k-points) to 11 s (bands at 320 k-points) on 4 vCPUs (AMD EPYC), summing to 26 s.", "BoltzTraP2, band interpolation and Boltzmann transport, 2 runs (4 atoms, 4 bands): 8 s (126 irreducible k-points) and 9 s (288 irreducible k-points) on 4 vCPUs (AMD EPYC).", "Together these used 2.9 vCPU-minutes."]}}